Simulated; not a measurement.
{"formula": "Ba2Sr3Al5Sn", "space_group": "P-6m2", "property": "relaxed structure and formation energy", "method": {"name": "r²SCAN", "program": "dft", "known_error": "On alloys and other crystals with few anions or none in our tests, it missed measured formation enthalpies by 0.05 eV per atom and volumes by 1.5% on average. Its competing phases and elements may have used any of our builds. Put on one zero, their energies agreed within 0.13 meV per atom in nine of ten, but about one magnetic run in fifty ended in another state."}, "notes": ["A learned potential took the relaxation's first steps, and DFT finished it. No distortion of lower symmetry was looked for, except any that an order of spins or orbitals brings, so the crystal may be unstable against one.", "The values with spin–orbit coupling rest on a further run, with no atom moved. All the others leave it out.", "The hull is built from a list of measured and predicted phases of these elements, in the same method. Most of those were relaxed by a learned potential and then loosely by DFT, which in a few left the potential's cell as it was.", "The states at the Fermi level are averaged over about 0.1 eV.", "A label such as Sr1 counts that element's sites, in the structure's order.", "The formation energy is relative to bcc Ba, fcc Sr (ferromagnetic in r²SCAN, unlike the real metal; the moments lower that metal by about 8 meV per Sr atom), fcc Al and grey Sn.", "Our list of phases has no other structure of this formula, so none was compared.", "r²SCAN puts grey tin, the reference for Sn, about 0.1 eV per atom too far below white tin, the metal (against the real difference in Mehl et al., arXiv:2010.07168). So a metal's formation energy can be about 0.1 eV too high for each Sn atom, as our fit to measured intermetallics also finds, with a wide scatter. That changes its energy above the hull only where elemental Sn is a competing phase."], "structure": {"cell": {"a": 5.918, "c": 10.968}, "sites": [["Ba", "2g", 0, 0, 0.1972], ["Sr", "1c", "1/3", "2/3", 0], ["Sr", "2i", "2/3", "1/3", 0.3291], ["Al", "2h", "1/3", "2/3", 0.3163], ["Al", "3k", 0.1583, 0.8417, 0.5], ["Sn", "1e", "2/3", "1/3", 0]], "relaxed_in": "r²SCAN", "before_relaxation": {"source": "a calculated one from the Open Quantum Materials Database", "space_group": "P-6m2", "cell": {"a": 5.94, "c": 10.935}, "sites": [["Ba", "2g", 0, 0, 0.1981], ["Sr", "1c", "1/3", "2/3", 0], ["Sr", "2i", "2/3", "1/3", 0.3299], ["Al", "2h", "1/3", "2/3", 0.3148], ["Al", "3k", 0.1577, 0.8423, 0.5], ["Sn", "1e", "2/3", "1/3", 0]]}}, "values": {"formation_energy_eV_per_atom": -0.44, "energy_above_hull_meV_per_atom": 0, "cohesive_energy_eV_per_atom": 3.23, "band_gap_eV": 0.0, "states_at_fermi_level_per_eV_per_atom": 0.24, "unenhanced_sommerfeld_coefficient_mJ_per_K2_per_mol_of_atoms": 0.57, "density_g_per_cm3": 3.95, "volume_Å3_per_atom": 30.24, "magnetic_order": "none", "formation_energy_with_spin_orbit_eV_per_atom": -0.44, "band_gap_with_spin_orbit_eV": 0.0, "states_at_fermi_level_with_spin_orbit_per_eV_per_atom": 0.24, "dimensions_of_bonding": 3, "is_polar": false, "nearest_neighbours_Å": {"Al–Al": 2.7, "Sr–Al": 3.42, "Sr–Sn": 3.42, "Ba–Al": 3.66}, "neighbours": {"Ba": "6 Al (3 at 3.66 and 3 at 3.70 Å), 6 Sr (3 at 3.71 and 3 at 4.04 Å), 3 Sn at 4.04 Å and 1 Ba at 4.33 Å", "Sr1": "3 Sn at 3.42 Å, 2 Al at 3.47 Å and 6 Ba at 4.04 Å", "Sr2": "9 Al (3 at 3.42 and 6 at 3.50 Å), 1 Sn at 3.61 Å, 3 Ba at 3.71 Å and 1 Sr at 3.75 Å", "Al1": "3 Al at 2.70 Å, 4 Sr (3 at 3.42 and 1 at 3.47 Å) and 3 Ba at 3.66 Å", "Al2": "6 Al (2 at 2.70, 2 at 2.81 and 2 at 3.11 Å), 4 Sr at 3.50 Å and 2 Ba at 3.70 Å [icosahedron]", "Sn": "5 Sr (3 at 3.42 and 2 at 3.61 Å) and 6 Ba at 4.04 Å"}, "lowest_mixture_of_other_formulas": [{"formula": "BaSr4Al9", "space_group": "R-3m", "share_of_atoms": 0.374, "formation_energy_eV_per_atom": -0.304, "structure_is_from": "OQMD"}, {"formula": "Ba4SrAl5Sn", "space_group": "P-6m2", "share_of_atoms": 0.235, "formation_energy_eV_per_atom": -0.446, "structure_is_from": "OQMD"}, {"formula": "BaSrSn", "space_group": "Pnma", "share_of_atoms": 0.209, "formation_energy_eV_per_atom": -0.791, "structure_is_by_analogy": true}, {"formula": "Sr7Al10", "space_group": "R-3m", "share_of_atoms": 0.182, "formation_energy_eV_per_atom": -0.29, "structure_is_by_analogy": true}], "energy_above_that_mixture_meV_per_atom": -3}, "notes_on_the_results": {"notes": ["The relaxed crystal is itself among the listed phases, one from OQMD.", "No moments survive from a start with parallel spins."]}, "run_times": {"relaxation_and_ground_state": ["The learned potential PET-MAD, first guess at the structure, which DFT may not use (11 atoms): 9 s on 4 vCPUs (Intel Xeon).", "r²SCAN single point, 4 runs (11 atoms): from 18 s (144 k-points, light settings) to 36 s (144 k-points, spin-polarised, light settings) on 4 vCPUs (Intel Xeon), summing to 1.8 min.", "r²SCAN relaxation (11 atoms, 196 k-points, 4 steps): 11 s on 16 vCPUs (AMD EPYC).", "r²SCAN single point with band energies (11 atoms, 196 k-points, bands at 84 k-points): 13 s on 16 vCPUs (AMD EPYC).", "r²SCAN single point with density of states (11 atoms, 75 k-points, 600-point k-mesh for the density of states): 23 s on 4 vCPUs (Intel Xeon).", "r²SCAN+SOC single point with density of states (11 atoms, 75 k-points, 600-point k-mesh for the density of states): 27 s on 16 vCPUs (AMD EPYC).", "Together these used 23 vCPU-minutes."]}}